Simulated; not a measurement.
{"reaction": "WCl5(NHMe2) → WCl5 + HNMe2", "what": "Loss of NHMe2 from pentachloro(dimethylamine)tungsten as a neutral molecule, in the gas", "ligands": {"NHMe2": "dimethylamine"}, "about": "Each species is calculated as one uncharged molecule in vacuum, in its lowest form found, whatever its form in a real solid, liquid or vapour. Molecules are chosen to fill series, and some have never been made.", "series": ["Loss of NHMe2 from MCl5(NHMe2) as a neutral molecule, in the gas", "Loss of L from WCl5L as a neutral molecule, in the gas"], "method": {"program": "The DFT code, in Gaussian basis sets, with all electrons and scalar relativity (X2C).", "structures": "Shapes, conformers and spins were searched with the learned potential OrbMol-v2. The lowest few of each spin were then relaxed in PBE0-D3(BJ), which also gave the harmonic vibrations. That used x2c-TZVPPall on C and H, and the energies' basis on other atoms.", "energies": "Single points on those structures, each with a search for lower electronic states, in x2c-TZVPPall (quadruple zeta from K on) with added diffuse functions, and with no counterpoise correction. Open shells are unrestricted, and so is a singlet where that lowers it. Each species has the spin that is lowest in ωB97M-V, which is the main method. ωB97M(2) is a double hybrid. Its second-order term can fail badly for a partly filled d shell, above all in the first row.", "CCSD(T)": "On restricted Hartree–Fock orbitals, in x2c-TZVPPall, plus MP2's change on going to x2c-QZVPPall with added diffuse functions. Hf to Hg instead have cc-pwCVTZ-PP and cc-pwCVQZ-PP, with core potentials. The valence is correlated, with any shells just under it, and the rest is frozen. It isn't extrapolated to a complete basis.", "thermal_terms": "An ideal gas at 1 bar, of rigid rotors with PBE0-D3(BJ)'s unscaled harmonic vibrations. The entropy of modes under about 100 cm⁻¹ is damped by Grimme's formula. Only one conformer counts, so entropies and free energies of floppy molecules are rough. All the methods share these terms, and the spin–orbit shift.", "charges_and_bond_orders": "Intrinsic charges and spin populations come from the DFT code's own form of intrinsic atomic orbitals, and bond orders are Wiberg–Mayer indices in similar orbitals.", "spin_orbit_coupling": "Its shift is that of self-consistent two-component PBE0, in a triple-zeta basis with spin–orbit core potentials on heavy atoms. A light degenerate radical has its first-order lowering instead, and a free F, Cl or Br atom has its hydride's shift plus that lowering (an atom's from the DFT code's built-in PBE atom)."}, "check_against_measurements": "On 25 measured binding enthalpies of neutral ligands (mostly CO on transition metals, and amines and ethers on group 13), ωB97M-V is off by a mean of 13 kJ/mol (12%), and misses the marks that were set beforehand. Its changes between like molecules are 52% off, and 23 of the 27 clear ones have the right sign. The other methods' mean errors are PBE0-D3(BJ) 14% (a miss), r²SCAN-D4 17% (a miss), ωB97M(2) 27% (a miss), CCSD(T) 9.9% on 18. CCSD(T)'s leaves out 2 cases with a free Cu atom or opposed spins, withheld by a rule made after this check showed that such values can be far off.", "check_of_the_search": "Of 139 random reactions that were searched again, with 2.5 times the effort and other random starts, 0 of 263 species and 2 of 32 saddles came out over 4 kJ/mol lower. The largest fall in a barrier was 41 kJ/mol (13%). The reaction enthalpies moved by a mean of 0.1 kJ/mol (0.04%). That leaves out 1 whose repeat hadn't ended.", "doubts": ["WCl5 has a degenerate ground state, whose spin–orbit lowering (about 13 kJ/mol to first order) is treated only roughly, and may be missed in part or wholly. Every method shares that error."], "products_less_reactants": {"enthalpy_at_298_K_kJ_per_mol": {"ωB97M-V": 128.7, "PBE0-D3(BJ)": 123.5, "r²SCAN-D4": 121.1, "ωB97M(2)": 135.3, "CCSD(T)": 132.9}, "agreement": "The 5 values agree on its sign. They span 14 kJ/mol, or 11% of ωB97M-V's.", "its_parts_kJ_per_mol": {"ωB97M-V electronic energy": 140.3, "spin–orbit shift": -1.3, "PBE0-D3(BJ) zero-point energy": -11.8, "heating to 298 K": 1.5}, "PBE0-D3(BJ)_entropy_at_298_K_J_per_mol_K": 175, "ωB97M-V_Gibbs_energy_at_1_bar_kJ_per_mol": {"298 K": 76, "500 K": 41, "700 K": 7}, "D3(BJ)_dispersion's_part_of_PBE0's_value_kJ_per_mol": 27.5}, "the_broken_bond_in_PBE0-D3(BJ)": {"ligand": "NHMe2", "distances_Å": {"W–N": 2.31}, "bond_order": 0.38, "relaxed_force_constant_N_per_m": 112, "ligand's_intrinsic_charge_e": 0.25, "ligand's_Bader_charge_e": 0.16, "electronic_energy_to_part_the_unrelaxed_fragments_kJ_per_mol": 193, "their_relaxation_afterwards_kJ_per_mol": {"the rest": -52, "the ligand": -6}}, "ceilings_on_the_rate": {"method": "A rough ceiling, as no path was searched: the equilibrium constant, times the rate at which the two products would rejoin if every collision of hard spheres 5 Å across did so, and at most kT/h. A barrier to rejoining, a change of spin or the need to line up makes the real rate lower, perhaps by powers of ten. It's the forward rate alone, in the high-pressure limit, so a small molecule at a reactor's pressure can be far slower, and a surface far faster. The rates aren't checked against measurements, and an error of 10 kJ/mol changes one 8-fold at 300 °C. The methods share their entropies, whose error can be tenfold too, and isn't in the spread.", "200 °C": {"log10_of_the_rate_per_s": {"ωB97M-V": 4.7, "PBE0-D3(BJ)": 5.3, "r²SCAN-D4": 5.6, "ωB97M(2)": 4.0, "CCSD(T)": 4.3}, "spread_across_methods_in_powers_of_ten": 1.6, "in_ωB97M-V": {"set_by": "the products' parting", "ΔH_kJ_per_mol": 127, "log10_of_the_prefactor_of_exp(−ΔH/RT)_per_s": 18.7}}, "300 °C": {"log10_of_the_rate_per_s": {"ωB97M-V": 7.2, "PBE0-D3(BJ)": 7.6, "r²SCAN-D4": 7.8, "ωB97M(2)": 6.6, "CCSD(T)": 6.8}, "spread_across_methods_in_powers_of_ten": 1.3, "in_ωB97M-V": {"set_by": "the products' parting", "ΔH_kJ_per_mol": 125, "log10_of_the_prefactor_of_exp(−ΔH/RT)_per_s": 18.6}}, "400 °C": {"log10_of_the_rate_per_s": {"ωB97M-V": 8.8, "PBE0-D3(BJ)": 9.2, "r²SCAN-D4": 9.4, "ωB97M(2)": 8.3, "CCSD(T)": 8.5}, "spread_across_methods_in_powers_of_ten": 1.1, "in_ωB97M-V": {"set_by": "the products' parting", "ΔH_kJ_per_mol": 124, "log10_of_the_prefactor_of_exp(−ΔH/RT)_per_s": 18.5}}}, "species": [{"species": "WCl5(NHMe2)", "name": "pentachloro(dimethylamine)tungsten", "formula": "C2H7Cl5NW", "spin": "doublet", "⟨S²⟩_in_ωB97M-V": 0.755, "starts_relaxed": {"by the learned potential": 40, "by DFT, until clearly higher": 1}, "in_PBE0-D3(BJ)": {"bonds_to_the_centre": [{"ligand": "Cl", "count": 1, "distances_Å": {"W–Cl": 2.253}, "bond_order": 1.02, "relaxed_force_constant_N_per_m": 196, "ligand's_intrinsic_charge_e": -0.24}, {"ligand": "Cl", "count": 1, "distances_Å": {"W–Cl": 2.315}, "bond_order": 0.85, "relaxed_force_constant_N_per_m": 192, "ligand's_intrinsic_charge_e": -0.35}, {"ligand": "Cl", "count": 1, "distances_Å": {"W–Cl": 2.277}, "bond_order": 0.95, "relaxed_force_constant_N_per_m": 182, "ligand's_intrinsic_charge_e": -0.27}, {"ligand": "Cl", "count": 1, "distances_Å": {"W–Cl": 2.329}, "bond_order": 0.8, "relaxed_force_constant_N_per_m": 195, "ligand's_intrinsic_charge_e": -0.37}, {"ligand": "Cl", "count": 1, "distances_Å": {"W–Cl": 2.303}, "bond_order": 0.87, "relaxed_force_constant_N_per_m": 185, "ligand's_intrinsic_charge_e": -0.31}, {"ligand": "NHMe2", "count": 1, "distances_Å": {"W–N": 2.31}, "bond_order": 0.38, "relaxed_force_constant_N_per_m": 112, "ligand's_intrinsic_charge_e": 0.25}], "angles_degrees": {"Cl–W–Cl": [88, 89, 90, 91, 93, 94, 101, 165, 174], "Cl–W–N": [79, 83, 86, 91, 172]}, "centre's_charge_e": {"intrinsic": 1.28, "Bader": 2.38}, "centre's_intrinsic_spin_population": 0.87, "dipole_moment_D": 5.26, "highest_filled_level_eV": -6.52, "orbital_gap_eV": 2.37, "zero_point_energy_kJ_per_mol": 271.8, "entropy_at_298_K_J_per_mol_K": 503, "strongest_harmonic_infrared_bands_[cm⁻¹,km/mol]": [[351, 232], [373, 121], [933, 54], [1070, 44], [3059, 63]], "atoms_Å": "W 0.000 0.000 0.000; Cl 1.633 -1.470 0.498; Cl -1.285 -1.604 -1.065; Cl 0.683 0.709 -2.052; Cl 1.140 1.793 0.953; Cl -1.142 -0.330 1.973; C -1.460 2.717 -1.095; N -1.688 1.561 -0.213; C -3.043 1.027 -0.427; H -1.511 2.391 -2.131; H -0.478 3.139 -0.902; H -2.229 3.473 -0.920; H -1.648 1.912 0.740; H -3.243 0.232 0.287; H -3.781 1.824 -0.308; H -3.110 0.620 -1.433"}}, {"species": "WCl5", "name": "tungsten pentachloride", "formula": "Cl5W", "spin": "doublet", "⟨S²⟩_in_ωB97M-V": 0.755, "starts_relaxed": {"by the learned potential": 16, "by DFT, until clearly higher": 6}, "in_PBE0-D3(BJ)": {"bonds_to_the_centre": [{"ligand": "Cl", "count": 2, "distances_Å": {"W–Cl": 2.3}, "bond_order": 0.88, "relaxed_force_constant_N_per_m": 226, "ligand's_intrinsic_charge_e": -0.32}, {"ligand": "Cl", "count": 2, "distances_Å": {"W–Cl": 2.233}, "bond_order": 1.04, "relaxed_force_constant_N_per_m": 250, "ligand's_intrinsic_charge_e": -0.21}, {"ligand": "Cl", "count": 1, "distances_Å": {"W–Cl": 2.219}, "bond_order": 1.07, "relaxed_force_constant_N_per_m": 264, "ligand's_intrinsic_charge_e": -0.18}], "angles_degrees": {"Cl–W–Cl": [89, 91, 116, 122, 177]}, "centre's_charge_e": {"intrinsic": 1.24, "Bader": 2.3}, "centre's_intrinsic_spin_population": 0.86, "dipole_moment_D": 0.67, "highest_filled_level_eV": -6.97, "orbital_gap_eV": 2.32, "zero_point_energy_kJ_per_mol": 17.0, "entropy_at_298_K_J_per_mol_K": 407, "strongest_harmonic_infrared_bands_[cm⁻¹,km/mol]": [[120, 22], [369, 156], [397, 149], [417, 9], [426, 81]], "atoms_Å": "W 0.000 0.000 0.000; Cl 0.737 0.326 -2.154; Cl -2.106 0.159 -0.725; Cl -0.787 -0.233 2.148; Cl 1.057 -1.947 0.122; Cl 0.979 1.917 0.596"}}, {"species": "HNMe2", "name": "dimethylamine", "formula": "C2H7N", "smiles": "CNC", "spin": "singlet"}], "run_times": ["search over shapes, conformers and spins, with the learned potential OrbMol-v2, 3 runs (6 to 16 atoms): 15 to 68 s each on 4 vCPUs (AMD EPYC, Intel Xeon).", "PBE0-D3(BJ) relaxations and vibrations, in the DFT code (16 atoms): 1,955 s on 8 vCPUs (AMD EPYC).", "single points in four functionals, with PBE0's charges and bond orders, in the DFT code (16 atoms): 503 s on 8 vCPUs (AMD EPYC).", "PBE0-D3(BJ) relaxations and vibrations, in the DFT code, 2 runs (6 to 10 atoms): 17 to 1,772 s each on 4 vCPUs (AMD EPYC).", "single points in four functionals, with PBE0's charges and bond orders, in the DFT code, 2 runs (6 to 10 atoms): 28 to 186 s each on 4 vCPUs (AMD EPYC).", "PBE0 single points without and with spin–orbit coupling, in the DFT code (16 atoms): 251 s on 8 vCPUs (AMD EPYC).", "CCSD(T) in a triple-zeta basis, and MP2 in a quadruple-zeta one, in the DFT code (16 atoms): 169 s on one H200.", "PBE0 single points without and with spin–orbit coupling, in the DFT code, 2 runs (6 to 10 atoms): 4 to 89 s each on 4 vCPUs (AMD EPYC).", "CCSD(T) in a triple-zeta basis, and MP2 in a quadruple-zeta one, in the DFT code (6 atoms): 639 s on 16 vCPUs (AMD EPYC).", "CCSD(T) in a triple-zeta basis, and MP2 in a quadruple-zeta one, in the DFT code (10 atoms): 11 s on 8 vCPUs (AMD EPYC).", "PBE0-D3(BJ) single points of the two unrelaxed fragments, in the DFT code (6 atoms): 24 s on 8 vCPUs (AMD EPYC)."]}